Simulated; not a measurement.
{"formula": "Ag3VO4", "space_group": "Pmn2_1", "property": "electric field gradients and quadrupole couplings", "method": {"name": "r²SCAN", "program": "dft", "known_error": "In our tests on 74 crystals, 83 quadrupole couplings of various elements lay typically 10% from the measured ones, and within 25% four times in five, though small ones can be far off."}, "notes": ["The gradients are for atoms at rest. Vzz is the tensor's principal value of largest size. A coupling is the size of eQVzz/h, for the isotope's tabulated quadrupole moment Q (Stone, IAEA, INDC(NDS)-0833, 2021). A site's number counts its element's sites in the structure's order.", "The remaining notes are on the crystal's structure and ground state.", "r²SCAN puts Cu's and Ag's filled d levels too high, so such a compound's gap is typically 0.8 to 1.5 eV too narrow, and can close."], "caution": "Some of these results are doubtful; see the notes after them.", "values": {"sites": {"Ag1": {"Vzz_1e21_V_per_m2": 11.1, "asymmetry": 0.03}, "Ag2": {"Vzz_1e21_V_per_m2": -5.64, "asymmetry": 0.28}, "V": {"Vzz_1e21_V_per_m2": 0.75, "asymmetry": 0.22, "Vzz_axis": "at 28° to its shortest bond (to O)", "isotope": "51V", "quadrupole_coupling_size_MHz": 0.944, "highest_NQR_line_MHz": 0.201}, "O1": {"Vzz_1e21_V_per_m2": 1.05, "asymmetry": 0.72, "isotope": "17O", "quadrupole_coupling_size_MHz": 0.651, "highest_NQR_line_MHz": 0.18}, "O2": {"Vzz_1e21_V_per_m2": 3.72, "asymmetry": 0.32, "isotope": "17O", "quadrupole_coupling_size_MHz": 2.3, "highest_NQR_line_MHz": 0.678}, "O3": {"Vzz_1e21_V_per_m2": -1.9, "asymmetry": 0.95, "isotope": "17O", "quadrupole_coupling_size_MHz": 1.17, "highest_NQR_line_MHz": 0.313}}}, "structure": {"cell": {"a": 6.806, "b": 5.548, "c": 6.217}, "sites": [["Ag", "2a", 0, 0.3188, 0], ["Ag", "4b", 0.2084, 0.7983, -0.0068], ["V", "2a", 0, 0.6734, 0.4461], ["O", "2a", 0, 0.3769, 0.3603], ["O", "2a", 0, 0.678, 0.7192], ["O", "4b", 0.2101, 0.8174, 0.3522]], "relaxed_in": "r²SCAN", "starting_structure": "a calculated one from the Open Quantum Materials Database"}, "ground_state": {"method": "r²SCAN", "program": "dft", "energy_above_hull_meV_per_atom": 21, "magnetic_order": "none"}, "notes_on_the_results": {"notes": ["By Löwdin's projections, V's d orbitals hold 3.32 electrons, and dxy + dx²−y² − (dxz + dyz)/2 − dz² is 0.00, with z along the axis of Vzz. These counts move charge from anions to cations, so they compare only between sites with like neighbours, and to about 0.03 electron. A positive imbalance makes Vzz more positive, but uneven p orbitals, which aren't counted, often outweigh it.", "Where the asymmetry is near 1, Vzz's sign and axis say little.", "The remaining notes are on the crystal's structure and ground state.", "The crystal's relaxation moved far from the starting structure.", "The crystal lies 21 meV per atom above another structure of this formula, a measured one (COD 4001677) in space group C2/c."]}, "run_times": {"this_property": ["r²SCAN single point with electric field gradients (16 atoms, 160 k-points): 36 s on 4 vCPUs (AMD EPYC).", "r²SCAN single point (16 atoms, 160 k-points): 65 s on 4 vCPUs (Intel Xeon).", "Together these used 6.7 vCPU-minutes."]}}